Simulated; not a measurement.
{"material": "amorphous Si₇₅Sc₂₅ oxynitride with 40% N", "family": "silicate, aluminate and oxynitride glasses", "design": {"Al": 0, "Mg": 0, "Sr": 0, "La": 0, "Y": 0, "Sc": 25, "Ta": 0, "Ti": 0, "nitrogen": 40}, "nominal_atomic_percent": {"Si": 29.27, "Sc": 9.76, "O": 36.59, "N": 24.39}, "method": "A learned potential (a NEP fitted to r²SCAN) cooled 16 melts of about 398 atoms from 4120 K at 7 K/ps in LAMMPS. Anions were kept from pairing in the melts, and any percentage of N in the name is of the anions. The densities and neighbours are the potential's, at 300 K, over the 16 that stayed amorphous. The mean coordination counts the anions around a cation, which lie within 2.75 Å of Sc and 2.1 Å of Si, or 0.1 Å more for nitrogen. The neighbours are counted in the same way. The rest are means over small cells, which the potential quenched faster. r²SCAN in the DFT code relaxed the atoms without spin, in a cell whose volume the potential had set, and HSE06 was run on the result. A gap lies between a cell's highest filled and lowest empty levels at Γ, so tail and defect states count. The formation energy is from the elements' crystals and O₂ and N₂ molecules, with no correction. The quench is many orders of magnitude faster than any real melt's, and the glass has no hydrogen or pores, so a deposited film may be denser or lighter. This composition may crystallise, unmix or lose nitrogen when it is really melted.", "check_against_measurements": {"summary": "This method's density was compared with 56 measurements on bulk silicate, aluminate and oxynitride glasses, of which 23 were new after the potential's last refit. It was 4% low on average and 11% low at worst, in the only glass with Ta, and a change between two glasses was off by 3.7% (root mean square). Only one glass had Ti, and every one with nitrogen also had Mg, Sr, Sc, Y or La. The number density is the same quantity over the known mean mass, so it has the same errors. No deposited film was compared, and nor was any gap, formation energy or coordination number.", "properties": {"density": {"bar": "met", "least_change_taken_as_resolved": "8%"}, "number density": {"bar": "met", "least_change_taken_as_resolved": "8%"}}}, "density_g_per_cm3": {"mean": 2.934, "standard_error": 0.01}, "atoms_per_nm3": {"mean": 80.766, "standard_error": 0.283}, "mean_coordination": {"mean": 4.402, "standard_error": 0.007}, "formation_energy_ev_per_atom": {"mean": -2.277, "standard_error": 0.005}, "r2scan_gap_ev": {"mean": 3.224, "standard_error": 0.082}, "hse06_gap_ev": {"mean": 4.366, "standard_error": 0.088}, "each_glass_density_g_per_cm3": [2.931, 2.965, 2.961, 2.928, 2.905, 2.899, 2.955, 2.999, 2.916, 2.994, 2.936, 2.839, 2.877, 2.967, 2.932, 2.941], "neighbours": {"Sc": {"O": {"number": 3.661, "distance_angstrom": 2.18}, "N": {"number": 1.924, "distance_angstrom": 2.262}}, "Si": {"O": {"number": 1.955, "distance_angstrom": 1.65}, "N": {"number": 2.051, "distance_angstrom": 1.731}}}, "small_cells": {"asked": 6, "relaxed": 6, "with_hse06": 6, "whose_relaxation_ended_early": 0, "with_crystalline_order": 0}, "run_times": ["a learned potential's quench at 7 K/ps in LAMMPS, 4 melts to a run, 4 runs (397 to 400 atoms): 4,417 to 4,477 s each on 4 vCPUs (AMD EPYC).", "a learned potential's quench of 6 small cells in LAMMPS (82 atoms): 309 s on 4 vCPUs (AMD EPYC).", "r²SCAN relaxation, 6 runs (82 atoms): 15 to 54 s each on 16 vCPUs (AMD EPYC, Intel Xeon).", "r²SCAN single point, 6 runs (82 atoms): 6 to 17 s each on 16 vCPUs (AMD EPYC, Intel Xeon).", "HSE06 single point, 6 runs (82 atoms): 13 to 32 s each on 16 vCPUs (AMD EPYC, Intel Xeon)."]}